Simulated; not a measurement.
{"material": "amorphous Ga₂Hf₂O₇ on GaAs", "family": "amorphous insulators on silicon, germanium and other cubic channels", "design": {"channel": "GaAs", "host": "Ga", "guest": "Hf", "share": 0.5, "nitrogen": 0}, "what": "one periodic stack of amorphous Ga₂Hf₂O₇ and GaAs(001), with two interfaces", "formula": "Ga74Hf26As40O103", "method": "A stack is periodic, with two abrupt interfaces on GaAs(001), and has no native oxide, interlayer, hydrogen or fixed charge. Both of the channel's faces end in Ga. The insulator has just enough extra anions to take the electrons of the faces' cut bonds. The insulator was melted and quenched between the faces by the learned potential PET-MAD, with every mass set to 25 u, under restraints that keep the channel whole, its back bonds free of anions, the anions apart and the film unpolarised. Then r²SCAN relaxed it for up to about eight steps at one k-point, with the channel's inner planes held, and lined up the two sides by the potentials at their atoms. The insulator's edges are medians over 6 cells of the glass alone, which PET-MAD quenched and r²SCAN relaxed. They are from PBE0 with 1/ε∞ of exact exchange, in one snapshot of PET-MAD's zero-point and 300 K vibrations. The channel's edges are HSE06's at r²SCAN's lattice, with the valence edge raised as spin–orbit coupling raises r²SCAN's. The code is our DFT code, but for the channel's lattice and spin–orbit shift and the glass's ε∞, which are VASP's.", "check_against_measurements": {"summary": "This method failed its check, against internal photoemission from one group on 12 channels and photoemission from seven groups on silicon. Between channels, a change in the insulator's conduction edge over the channel's valence edge was 0.68 eV off (root mean square), where 0.5 was allowed and predicting no change gives 0.70. A change of insulator was 0.69 eV off for electrons, against 0.64, and 0.87 for holes, against 0.92. Without silica, both were about twice as far off as predicting no change. Against internal photoemission, the conduction edges of insulators other than silica lay 0.5 eV too low on silicon, on average, and 0.5 eV too high on germanium. Barriers for holes were 0.7 eV too high on average, and Al₂O₃'s and HfO₂'s on silicon 0.9 to 2.3 eV too high. Nine of the alloy channels weren't compared, SiGe among them. The channel's gap, which the barrier for electrons subtracts, is unchecked, as are the density, the permittivity and the bonds.", "properties": {}}, "caveats": ["The potential feels no long-range field, and it sets where the ions near the interface end up, and so the interface's dipole. Melting eight pairs again in r²SCAN moved their mean barriers by up to 0.7 eV, and the standard errors leave that out.", "A stack has a gap if r²SCAN gives it over 0.3 eV at its one k-point. The others are averaged in, and the mean is unsound if they are the majority.", "By our own rule, a cell is partly crystallised if its cations' strongest Bragg peak is over half a perfect crystal's. Glassy ones have 0.15 to 0.4 of it, and some lie between.", "The hybrid's gaps of these glasses can miss those of real films by about 2 eV either way. Silica's is 9.9 eV against a measured 8.9 (Afanas'ev and Stesmans, 2000)."], "this_stack": {"electron_barrier_ev": 1.469, "hole_barrier_ev": 2.896, "r2scan_gap_at_one_k_point_ev": 1.706}, "mean_of_all_stacks": {"electron_barrier_ev": 1.384, "hole_barrier_ev": 2.981, "percent_with_a_gap": 100.0}, "partly_crystallised": false, "strongest_bragg_peak_of_the_cations": 0.189, "mean_atom_of_the_channel_faces": {"bonds_to_insulator_anions": 1.938, "bonds_to_insulator_cations": 0.062, "bonds_along_the_face": 0.0, "share_with_under_four_bonds": 0.062}, "largest_force_left_ev_angstrom": 0.094, "quench_ps": 13.8, "structure_from_learned_potential": {"lattice_angstrom": [[11.336, 0.0, 0.0], [0.0, 11.336, 0.0], [0.0, 0.0, 32.138]], "sites_fractional": [["Ga", 0.9924, 0.9987, 0.427], ["Ga", 0.2874, 0.2868, 0.4466], ["Ga", 0.9725, 0.4529, 0.4443], ["Ga", 0.2532, 0.7761, 0.4475], ["Ga", 0.4877, 0.9724, 0.4451], ["Ga", 0.7604, 0.2465, 0.4437], ["Ga", 0.4812, 0.4991, 0.445], ["Ga", 0.7725, 0.7746, 0.4415], ["As", 0.1291, 0.3695, 0.399], ["As", 0.3806, 0.1264, 0.4046], ["As", 0.1377, 0.8782, 0.3933], ["As", 0.3649, 0.6303, 0.4005], ["As", 0.6257, 0.3785, 0.4032], ["As", 0.8701, 0.1345, 0.3918], ["As", 0.6285, 0.8757, 0.3967], ["As", 0.8758, 0.6158, 0.4028], ["Ga", 0.0063, 0.2536, 0.3516], ["Ga", 0.2578, 0.0084, 0.3527], ["Ga", 0.0022, 0.7449, 0.3547], ["Ga", 0.2481, 0.5016, 0.3542], ["Ga", 0.5035, 0.2504, 0.3561], ["Ga", 0.7479, 0.0001, 0.3513], ["Ga", 0.4985, 0.7481, 0.3545], ["Ga", 0.7486, 0.5005, 0.3552], ["As", 0.125, 0.125, 0.3087], ["As", 0.375, 0.375, 0.3087], ["As", 0.125, 0.625, 0.3087], ["As", 0.375, 0.875, 0.3087], ["As", 0.625, 0.125, 0.3087], ["As", 0.875, 0.375, 0.3087], ["As", 0.625, 0.625, 0.3087], ["As", 0.875, 0.875, 0.3087], ["Ga", 0.0, 0.0, 0.2646], ["Ga", 0.25, 0.25, 0.2646], ["Ga", 0.0, 0.5, 0.2646], ["Ga", 0.25, 0.75, 0.2646], ["Ga", 0.5, 0.0, 0.2646], ["Ga", 0.75, 0.25, 0.2646], ["Ga", 0.5, 0.5, 0.2646], ["Ga", 0.75, 0.75, 0.2646], ["As", 0.125, 0.375, 0.2205], ["As", 0.375, 0.125, 0.2205], ["As", 0.125, 0.875, 0.2205], ["As", 0.375, 0.625, 0.2205], ["As", 0.625, 0.375, 0.2205], ["As", 0.875, 0.125, 0.2205], ["As", 0.625, 0.875, 0.2205], ["As", 0.875, 0.625, 0.2205], ["Ga", 0.0, 0.25, 0.1764], ["Ga", 0.25, 0.0, 0.1764], ["Ga", 0.0, 0.75, 0.1764], ["Ga", 0.25, 0.5, 0.1764], ["Ga", 0.5, 0.25, 0.1764], ["Ga", 0.75, 0.0, 0.1764], ["Ga", 0.5, 0.75, 0.1764], ["Ga", 0.75, 0.5, 0.1764], ["As", 0.125, 0.125, 0.1323], ["As", 0.375, 0.375, 0.1323], ["As", 0.125, 0.625, 0.1323], ["As", 0.375, 0.875, 0.1323], ["As", 0.625, 0.125, 0.1323], ["As", 0.875, 0.375, 0.1323], ["As", 0.625, 0.625, 0.1323], ["As", 0.875, 0.875, 0.1323], ["Ga", 0.9985, 0.9981, 0.0857], ["Ga", 0.2514, 0.2505, 0.0895], ["Ga", 0.0023, 0.5008, 0.0883], ["Ga", 0.2516, 0.7437, 0.0841], ["Ga", 0.5048, 0.9949, 0.0886], ["Ga", 0.7516, 0.2521, 0.0876], ["Ga", 0.5015, 0.5034, 0.086], ["Ga", 0.7489, 0.7542, 0.0876], ["As", 0.1399, 0.3826, 0.0451], ["As", 0.3755, 0.1209, 0.0487], ["As", 0.1169, 0.8632, 0.0367], ["As", 0.3806, 0.619, 0.0361], ["As", 0.6249, 0.3765, 0.0419], ["As", 0.8873, 0.1389, 0.0435], ["As", 0.6395, 0.8876, 0.0403], ["As", 0.8665, 0.6195, 0.0447], ["Ga", 0.011, 0.2748, 0.999], ["Ga", 0.2629, 0.9916, 0.003], ["Ga", 0.0057, 0.7023, 0.9964], ["Ga", 0.285, 0.4442, 0.9913], ["Ga", 0.5026, 0.237, 0.0024], ["Ga", 0.7396, 0.0516, 0.9981], ["Ga", 0.4954, 0.778, 0.9999], ["Ga", 0.7738, 0.4738, 0.9977], ["O", 0.0589, 0.4929, 0.4908], ["O", 0.9026, 0.8733, 0.4508], ["O", 0.2825, 0.7907, 0.9052], ["O", 0.3696, 0.5093, 0.7357], ["O", 0.706, 0.0343, 0.605], ["O", 0.0463, 0.9704, 0.5596], ["Hf", 0.5744, 0.9262, 0.6193], ["O", 0.1624, 0.8048, 0.7457], ["O", 0.3759, 0.4042, 0.4724], ["O", 0.8264, 0.9342, 0.5284], ["O", 0.4659, 0.5473, 0.6045], ["O", 0.5588, 0.1824, 0.7141], ["O", 0.9962, 0.9866, 0.6537], ["O", 0.1381, 0.7629, 0.4882], ["O", 0.3639, 0.3003, 0.9761], ["O", 0.9392, 0.8067, 0.8098], ["O", 0.0754, 0.4554, 0.8765], ["Ga", 0.2195, 0.0541, 0.6445], ["O", 0.0502, 0.0366, 0.4803], ["Hf", 0.2342, 0.9759, 0.7676], ["O", 0.7075, 0.149, 0.4834], ["O", 0.3923, 0.7039, 0.5456], ["O", 0.3629, 0.5664, 0.8698], ["Hf", 0.5313, 0.3586, 0.7154], ["O", 0.2529, 0.5066, 0.9397], ["O", 0.9087, 0.3917, 0.9808], ["Hf", 0.0095, 0.6313, 0.7137], ["O", 0.2073, 0.2503, 0.495], ["O", 0.2211, 0.6776, 0.8171], ["O", 0.5958, 0.3057, 0.9059], ["Hf", 0.9362, 0.0478, 0.7066], ["Ga", 0.6708, 0.5189, 0.5275], ["Ga", 0.2526, 0.2087, 0.943], ["Ga", 0.8517, 0.5847, 0.5893], ["O", 0.4036, 0.8307, 0.4646], ["O", 0.723, 0.1097, 0.8675], ["O", 0.2021, 0.6193, 0.706], ["O", 0.9522, 0.4822, 0.6877], ["O", 0.6189, 0.5251, 0.8562], ["Hf", 0.3012, 0.2898, 0.6289], ["Ga", 0.5058, 0.4968, 0.814], ["Hf", 0.0778, 0.2275, 0.7706], ["O", 0.8589, 0.3175, 0.9034], ["O", 0.3823, 0.285, 0.7452], ["Ga", 0.6539, 0.1239, 0.8191], ["O", 0.8821, 0.5581, 0.8638], ["O", 0.5557, 0.9637, 0.4972], ["O", 0.6173, 0.9866, 0.7915], ["O", 0.3714, 0.8392, 0.7795], ["O", 0.5679, 0.4008, 0.541], ["O", 0.5024, 0.1906, 0.8299], ["O", 0.0004, 0.6166, 0.9511], ["O", 0.2032, 0.9017, 0.6261], ["O", 0.2492, 0.1344, 0.5851], ["O", 0.1606, 0.3891, 0.808], ["Ga", 0.278, 0.399, 0.7648], ["Hf", 0.2514, 0.4286, 0.867], ["O", 0.3723, 0.4031, 0.8176], ["O", 0.4173, 0.3772, 0.6659], ["Ga", 0.749, 0.3511, 0.7698], ["O", 0.2029, 0.4287, 0.6482], ["O", 0.7766, 0.0988, 0.6829], ["O", 0.5321, 0.5803, 0.4971], ["O", 0.4761, 0.6468, 0.7924], ["Hf", 0.3162, 0.6747, 0.7613], ["O", 0.4758, 0.0698, 0.909], ["O", 0.4118, 0.9203, 0.5898], ["O", 0.6016, 0.7641, 0.6434], ["Hf", 0.2233, 0.799, 0.6811], ["Ga", 0.6187, 0.4682, 0.912], ["O", 0.2294, 0.1495, 0.7966], ["Hf", 0.3459, 0.5495, 0.6702], ["O", 0.4525, 0.8558, 0.8565], ["O", 0.5418, 0.5718, 0.6827], ["O", 0.6227, 0.8594, 0.5607], ["O", 0.2607, 0.9755, 0.6987], ["O", 0.7572, 0.5364, 0.634], ["O", 0.369, 0.1352, 0.6518], ["O", 0.5016, 0.5244, 0.9437], ["O", 0.1458, 0.1988, 0.6513], ["Hf", 0.1388, 0.1071, 0.5309], ["O", 0.0329, 0.2733, 0.5447], ["Hf", 0.0198, 0.854, 0.613], ["Ga", 0.3801, 0.0587, 0.5583], ["Ga", 0.2948, 0.804, 0.8471], ["O", 0.8131, 0.487, 0.792], ["O", 0.4993, 0.7679, 0.9411], ["Ga", 0.0862, 0.7678, 0.8002], ["O", 0.2854, 0.0237, 0.5148], ["O", 0.3867, 0.8969, 0.9867], ["O", 0.1421, 0.7581, 0.5725], ["Ga", 0.7639, 0.1804, 0.6274], ["Hf", 0.5245, 0.7854, 0.5117], ["O", 0.8888, 0.2957, 0.6412], ["O", 0.6956, 0.7445, 0.4919], ["O", 0.8655, 0.712, 0.7262], ["Hf", 0.5434, 0.8233, 0.8012], ["O", 0.3146, 0.2737, 0.8922], ["Hf", 0.6929, 0.0555, 0.5345], ["O", 0.8205, 0.0607, 0.9499], ["O", 0.8177, 0.4656, 0.5414], ["O", 0.8751, 0.3375, 0.4719], ["O", 0.1055, 0.2582, 0.9535], ["Hf", 0.9883, 0.4702, 0.8176], ["O", 0.7532, 0.5132, 0.9411], ["O", 0.8696, 0.7633, 0.5978], ["Hf", 0.4107, 0.5053, 0.5477], ["O", 0.6156, 0.8287, 0.7384], ["O", 0.7858, 0.2012, 0.561], ["Hf", 0.6634, 0.0314, 0.7285], ["Ga", 0.8242, 0.8026, 0.7707], ["Ga", 0.8049, 0.4156, 0.6676], ["O", 0.6892, 0.6375, 0.5677], ["O", 0.8239, 0.9533, 0.7429], ["Hf", 0.3762, 0.6294, 0.925], ["Ga", 0.6068, 0.6031, 0.6261], ["Ga", 0.7521, 0.5933, 0.8316], ["O", 0.3883, 0.7368, 0.7052], ["O", 0.9278, 0.7149, 0.5221], ["Ga", 0.5536, 0.7338, 0.6993], ["O", 0.4003, 0.0513, 0.7566], ["O", 0.9451, 0.3071, 0.798], ["Ga", 0.3015, 0.7866, 0.5867], ["Ga", 0.4264, 0.0826, 0.701], ["O", 0.2641, 0.0468, 0.9477], ["O", 0.6293, 0.1644, 0.9764], ["O", 0.7167, 0.3753, 0.7118], ["O", 0.0546, 0.7503, 0.6645], ["O", 0.0694, 0.0487, 0.7525], ["Hf", 0.0537, 0.3326, 0.675], ["O", 0.9721, 0.221, 0.7164], ["O", 0.2299, 0.4999, 0.5443], ["Ga", 0.7738, 0.7845, 0.5479], ["O", 0.7075, 0.7368, 0.8093], ["O", 0.3869, 0.3365, 0.5775], ["O", 0.3029, 0.6955, 0.6347], ["Ga", 0.4719, 0.2145, 0.8864], ["O", 0.0047, 0.5489, 0.5827], ["Ga", 0.1402, 0.3782, 0.5208], ["Hf", 0.9317, 0.4732, 0.919], ["Ga", 0.3895, 0.1866, 0.7899], ["O", 0.1504, 0.3446, 0.7298], ["Hf", 0.404, 0.9186, 0.9225], ["Hf", 0.7474, 0.1921, 0.9182], ["Hf", 0.0829, 0.6262, 0.5359], ["Ga", 0.8747, 0.3124, 0.5332], ["O", 0.7278, 0.1885, 0.7735], ["O", 0.6381, 0.2868, 0.628], ["O", 0.04, 0.5921, 0.775], ["O", 0.5267, 0.1297, 0.5603], ["O", 0.5447, 0.9775, 0.6797], ["O", 0.1813, 0.9024, 0.8231], ["Ga", 0.551, 0.2839, 0.5809], ["O", 0.5856, 0.4057, 0.7746], ["Hf", 0.9931, 0.8769, 0.5068]]}, "structure_after_r2scan": {"lattice_angstrom": [[11.336, 0.0, 0.0], [0.0, 11.336, 0.0], [0.0, 0.0, 32.138]], "sites_fractional": [["Ga", 0.9827, 0.9965, 0.4247], ["Ga", 0.2781, 0.2854, 0.4463], ["Ga", 0.9614, 0.4481, 0.443], ["Ga", 0.2413, 0.7738, 0.4467], ["Ga", 0.4763, 0.9703, 0.4441], ["Ga", 0.7506, 0.2418, 0.4422], ["Ga", 0.4722, 0.4958, 0.4438], ["Ga", 0.7613, 0.7713, 0.4394], ["As", 0.1227, 0.3687, 0.3985], ["As", 0.3754, 0.1272, 0.4043], ["As", 0.1315, 0.8782, 0.3924], ["As", 0.3574, 0.6282, 0.3999], ["As", 0.6195, 0.378, 0.4028], ["As", 0.8632, 0.1339, 0.3902], ["As", 0.6191, 0.8753, 0.3957], ["As", 0.8701, 0.6137, 0.4022], ["Ga", 0.0035, 0.2512, 0.3511], ["Ga", 0.2561, 0.0075, 0.3526], ["Ga", 0.9984, 0.7423, 0.3545], ["Ga", 0.2445, 0.4985, 0.3537], ["Ga", 0.5007, 0.2488, 0.3556], ["Ga", 0.7435, 0.9961, 0.3508], ["Ga", 0.4939, 0.7445, 0.354], ["Ga", 0.7459, 0.4983, 0.3546], ["As", 0.125, 0.125, 0.3087], ["As", 0.375, 0.375, 0.3087], ["As", 0.125, 0.625, 0.3087], ["As", 0.375, 0.875, 0.3087], ["As", 0.625, 0.125, 0.3087], ["As", 0.875, 0.375, 0.3087], ["As", 0.625, 0.625, 0.3087], ["As", 0.875, 0.875, 0.3087], ["Ga", 0.0, 0.0, 0.2646], ["Ga", 0.25, 0.25, 0.2646], ["Ga", 0.0, 0.5, 0.2646], ["Ga", 0.25, 0.75, 0.2646], ["Ga", 0.5, 0.0, 0.2646], ["Ga", 0.75, 0.25, 0.2646], ["Ga", 0.5, 0.5, 0.2646], ["Ga", 0.75, 0.75, 0.2646], ["As", 0.125, 0.375, 0.2205], ["As", 0.375, 0.125, 0.2205], ["As", 0.125, 0.875, 0.2205], ["As", 0.375, 0.625, 0.2205], ["As", 0.625, 0.375, 0.2205], ["As", 0.875, 0.125, 0.2205], ["As", 0.625, 0.875, 0.2205], ["As", 0.875, 0.625, 0.2205], ["Ga", 0.0, 0.25, 0.1764], ["Ga", 0.25, 0.0, 0.1764], ["Ga", 0.0, 0.75, 0.1764], ["Ga", 0.25, 0.5, 0.1764], ["Ga", 0.5, 0.25, 0.1764], ["Ga", 0.75, 0.0, 0.1764], ["Ga", 0.5, 0.75, 0.1764], ["Ga", 0.75, 0.5, 0.1764], ["As", 0.125, 0.125, 0.1323], ["As", 0.375, 0.375, 0.1323], ["As", 0.125, 0.625, 0.1323], ["As", 0.375, 0.875, 0.1323], ["As", 0.625, 0.125, 0.1323], ["As", 0.875, 0.375, 0.1323], ["As", 0.625, 0.625, 0.1323], ["As", 0.875, 0.875, 0.1323], ["Ga", 0.9976, 0.9969, 0.0848], ["Ga", 0.2488, 0.2507, 0.0904], ["Ga", 0.999, 0.502, 0.0885], ["Ga", 0.2502, 0.7454, 0.0846], ["Ga", 0.5041, 0.9949, 0.0882], ["Ga", 0.7521, 0.251, 0.0871], ["Ga", 0.5048, 0.502, 0.0886], ["Ga", 0.7492, 0.7549, 0.0861], ["As", 0.1315, 0.379, 0.0473], ["As", 0.3726, 0.1228, 0.0492], ["As", 0.113, 0.8585, 0.0359], ["As", 0.3873, 0.6206, 0.0422], ["As", 0.6215, 0.3758, 0.0428], ["As", 0.8835, 0.1374, 0.0416], ["As", 0.634, 0.8868, 0.0387], ["As", 0.8654, 0.6176, 0.0429], ["Ga", 0.0018, 0.2805, 0.9979], ["Ga", 0.2572, 0.9937, 0.0048], ["Ga", 0.0091, 0.6888, 0.9921], ["Ga", 0.2838, 0.4607, 0.0019], ["Ga", 0.4927, 0.2437, 0.0027], ["Ga", 0.7285, 0.0534, 0.9972], ["Ga", 0.4855, 0.7767, 0.9992], ["Ga", 0.7627, 0.4746, 0.9963], ["O", 0.0465, 0.487, 0.4895], ["O", 0.8908, 0.8714, 0.4479], ["O", 0.2622, 0.7971, 0.9044], ["O", 0.3469, 0.5058, 0.7332], ["O", 0.691, 0.0264, 0.6024], ["O", 0.0318, 0.9639, 0.5569], ["Hf", 0.5587, 0.9185, 0.6161], ["O", 0.1422, 0.8011, 0.7426], ["O", 0.3661, 0.4036, 0.4725], ["O", 0.8115, 0.9282, 0.526], ["O", 0.4523, 0.5393, 0.6004], ["O", 0.5391, 0.1714, 0.7096], ["O", 0.977, 0.9816, 0.65], ["O", 0.1242, 0.7571, 0.4867], ["O", 0.3513, 0.3145, 0.9788], ["O", 0.9172, 0.7987, 0.8062], ["O", 0.0489, 0.4392, 0.8718], ["Ga", 0.2042, 0.0493, 0.6399], ["O", 0.0373, 0.0323, 0.4784], ["Hf", 0.2155, 0.9714, 0.7642], ["O", 0.6961, 0.142, 0.4809], ["O", 0.3768, 0.697, 0.5423], ["O", 0.2965, 0.5479, 0.8768], ["Hf", 0.5179, 0.3453, 0.7112], ["O", 0.2289, 0.5708, 0.9654], ["O", 0.8974, 0.3941, 0.9796], ["Hf", 0.9899, 0.6262, 0.7098], ["O", 0.1953, 0.2459, 0.4937], ["O", 0.2006, 0.6788, 0.8152], ["O", 0.5744, 0.301, 0.9046], ["Hf", 0.9165, 0.0404, 0.7028], ["Ga", 0.6573, 0.5113, 0.5257], ["Ga", 0.2442, 0.2178, 0.9461], ["Ga", 0.8353, 0.5796, 0.5873], ["O", 0.393, 0.8278, 0.4626], ["O", 0.7077, 0.1083, 0.8638], ["O", 0.1818, 0.6153, 0.7027], ["O", 0.9349, 0.4754, 0.6845], ["O", 0.5929, 0.5179, 0.8536], ["Hf", 0.2862, 0.2842, 0.6258], ["Ga", 0.4893, 0.4874, 0.8082], ["Hf", 0.055, 0.2218, 0.7655], ["O", 0.8395, 0.3092, 0.9033], ["O", 0.3677, 0.2802, 0.7424], ["Ga", 0.6335, 0.1176, 0.8163], ["O", 0.8584, 0.5513, 0.8609], ["O", 0.5418, 0.9594, 0.4963], ["O", 0.5966, 0.9796, 0.7892], ["O", 0.352, 0.8349, 0.7759], ["O", 0.5548, 0.3923, 0.5377], ["O", 0.4814, 0.1858, 0.8273], ["O", 0.9781, 0.6129, 0.9457], ["O", 0.1857, 0.8964, 0.6235], ["O", 0.2356, 0.1272, 0.5822], ["O", 0.1331, 0.3772, 0.8015], ["Ga", 0.2577, 0.3908, 0.7595], ["Hf", 0.222, 0.4048, 0.8598], ["O", 0.3481, 0.4054, 0.8134], ["O", 0.4002, 0.3711, 0.6635], ["Ga", 0.7396, 0.3413, 0.7664], ["O", 0.1862, 0.4224, 0.6447], ["O", 0.7576, 0.0923, 0.6801], ["O", 0.5216, 0.5762, 0.4954], ["O", 0.4525, 0.6402, 0.7912], ["Hf", 0.2943, 0.6703, 0.7593], ["O", 0.4687, 0.0633, 0.9067], ["O", 0.3955, 0.9134, 0.5871], ["O", 0.5856, 0.7572, 0.6406], ["Hf", 0.2057, 0.7933, 0.678], ["Ga", 0.5936, 0.4642, 0.9105], ["O", 0.2102, 0.1465, 0.7921], ["Hf", 0.328, 0.5437, 0.6679], ["O", 0.4297, 0.8523, 0.8538], ["O", 0.5221, 0.5666, 0.6797], ["O", 0.6079, 0.8505, 0.5585], ["O", 0.2452, 0.9699, 0.6956], ["O", 0.7403, 0.53, 0.6318], ["O", 0.3528, 0.1294, 0.6489], ["O", 0.4717, 0.5211, 0.9395], ["O", 0.1291, 0.1928, 0.6471], ["Hf", 0.1244, 0.1016, 0.5284], ["O", 0.0188, 0.2661, 0.5431], ["Hf", 0.0031, 0.8489, 0.6098], ["Ga", 0.3667, 0.0519, 0.5549], ["Ga", 0.2706, 0.8049, 0.8463], ["O", 0.7887, 0.4853, 0.7895], ["O", 0.4786, 0.7649, 0.9403], ["Ga", 0.0657, 0.7662, 0.7972], ["O", 0.2712, 0.0183, 0.5116], ["O", 0.3777, 0.8971, 0.9872], ["O", 0.1276, 0.7506, 0.571], ["Ga", 0.7478, 0.1729, 0.6241], ["Hf", 0.5111, 0.7781, 0.5093], ["O", 0.8726, 0.2887, 0.6371], ["O", 0.6828, 0.7402, 0.4893], ["O", 0.8461, 0.705, 0.7233], ["Hf", 0.5207, 0.8182, 0.7991], ["O", 0.2991, 0.2682, 0.8922], ["Hf", 0.6789, 0.0492, 0.532], ["O", 0.8001, 0.0551, 0.9474], ["O", 0.8034, 0.4578, 0.54], ["O", 0.8654, 0.3316, 0.4704], ["O", 0.0957, 0.2688, 0.952], ["Hf", 0.9621, 0.4672, 0.8133], ["O", 0.7305, 0.506, 0.9393], ["O", 0.8533, 0.7572, 0.5953], ["Hf", 0.3957, 0.4968, 0.5437], ["O", 0.5976, 0.8202, 0.7363], ["O", 0.7699, 0.1956, 0.559], ["Hf", 0.6448, 0.0241, 0.7261], ["Ga", 0.8004, 0.7952, 0.7675], ["Ga", 0.7877, 0.407, 0.664], ["O", 0.6761, 0.6308, 0.5651], ["O", 0.8052, 0.946, 0.7398], ["Hf", 0.3455, 0.632, 0.9266], ["Ga", 0.5896, 0.596, 0.6235], ["Ga", 0.7272, 0.5884, 0.8298], ["O", 0.3694, 0.7302, 0.7032], ["O", 0.9138, 0.7095, 0.5196], ["Ga", 0.5341, 0.7289, 0.6962], ["O", 0.3827, 0.0447, 0.7536], ["O", 0.9145, 0.3066, 0.7891], ["Ga", 0.2868, 0.779, 0.5834], ["Ga", 0.4069, 0.0682, 0.6973], ["O", 0.2591, 0.0552, 0.9502], ["O", 0.6171, 0.1674, 0.9764], ["O", 0.7028, 0.3661, 0.7089], ["O", 0.036, 0.747, 0.662], ["O", 0.0502, 0.0427, 0.7486], ["Hf", 0.0362, 0.3265, 0.6698], ["O", 0.9539, 0.214, 0.7114], ["O", 0.2152, 0.4935, 0.5428], ["Ga", 0.7599, 0.7776, 0.5449], ["O", 0.6849, 0.7318, 0.8072], ["O", 0.3728, 0.3295, 0.5746], ["O", 0.2891, 0.6907, 0.6322], ["Ga", 0.4541, 0.2075, 0.8842], ["O", 0.9888, 0.5439, 0.5814], ["Ga", 0.1259, 0.3719, 0.5197], ["Hf", 0.9106, 0.4669, 0.9161], ["Ga", 0.3719, 0.1791, 0.7862], ["O", 0.1342, 0.3327, 0.7245], ["Hf", 0.3883, 0.9182, 0.9226], ["Hf", 0.7256, 0.1855, 0.9161], ["Hf", 0.0676, 0.6198, 0.5344], ["Ga", 0.8609, 0.3059, 0.5315], ["O", 0.7045, 0.179, 0.7695], ["O", 0.6228, 0.2811, 0.626], ["O", 0.0214, 0.5859, 0.7715], ["O", 0.5127, 0.123, 0.5587], ["O", 0.5269, 0.9661, 0.6769], ["O", 0.1607, 0.9021, 0.8198], ["Ga", 0.5368, 0.2782, 0.5783], ["O", 0.5697, 0.3955, 0.7706], ["Hf", 0.9787, 0.8718, 0.5038]]}, "definitions": "The barrier for holes is the channel's valence edge less the insulator's, and that for electrons is the insulator's conduction edge less the channel's. By our own rule, the glass's valence edge passes over one filled level for every 20 anions, which in oxides usually puts it 0.2 to 0.7 eV under the highest, and with nitrogen can put it further. Its conduction edge passes over up to as many empty levels that are spread over fewer than ten atoms.", "run_times": ["r²SCAN and HSE06 on the channel's crystal in our DFT code (8 atoms): 46 s on 16 vCPUs (Intel Xeon).", "melt, quench and vibrations of the glass with PET-MAD, 6 runs (110 atoms): 1,076 to 1,685 s each on 4 vCPUs (Intel Xeon).", "r²SCAN relaxation of the glass in our DFT code, 6 runs (110 atoms): 216 to 539 s each on 16 vCPUs (AMD EPYC).", "levels of the glass in our DFT code, once with HSE06 and twice with dielectric-dependent PBE0, 6 runs (110 atoms): 463 to 854 s each on 16 vCPUs (AMD EPYC, Intel Xeon).", "melt and quench of the insulator on the channel with PET-MAD, 10 runs (243 atoms): 553 to 1,423 s each on 16 vCPUs (AMD EPYC, Intel Xeon).", "r²SCAN relaxation of the stack in our DFT code, 10 runs (243 atoms): 373 to 686 s each on 16 vCPUs (AMD EPYC, Intel Xeon)."]}